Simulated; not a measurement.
{"title": "A matched pair for the selective deposition of HfO₂: Hf(NMe₂)₄, with EtOH as the inhibitor, on W(110) and on Al₂O₃", "precursor": "Hf(NMe₂)₄ [tetrakis(dimethylamido)hafnium]", "inhibitor": "EtOH [ethanol]", "co-reactant": "H₂O [water]", "series": ["Selective deposition: Hf(NMe₂)₄ [tetrakis(dimethylamido)hafnium], after each inhibitor, on two surfaces. The first is bare W(110), and the second is amorphous Al₂O₃ with 7.2 OH per nm²", "Selective deposition: Hf(NMe₂)₄ [tetrakis(dimethylamido)hafnium], after EtOH [ethanol], on two surfaces. The first is bare W(110), and the second is each member in turn"], "method": "Plane-wave PAW DFT, on periodic slabs. Learned potentials quenched any glass and proposed the poses and paths, and r²SCAN+rVV10 refined the lowest, so it gives the structures, bond lengths and charges. The other functionals' energies are single points on those structures, with hybrids only where the slab has a gap. A lower pose or path may exist, and only a few sorts of first reaction were searched. On a layer those were up to three sorts at what is left of the surface, and one attack on the inhibitor.", "known_errors": "Such calculations failed our test of whether they predict a measured selectivity. A kinetic rule, which we fixed beforehand, turned their energies into a call of growth on one surface, on the other, or with no selectivity. It was right for 22 of 50 published cases (44%), where always saying “no selectivity” is right for 25. Of the 25 selective cases it got 6 and had 3 backwards, and it called 9 of the other 25 selective. Where all the functionals agreed it was right for 19 of 38. On 24 further cases it got 11, as does that same guess. This tests the slabs, the energies and that rule together, and says nothing of any one energy's accuracy. The simpler comparisons of rates that are given here weren't tested themselves, and neither they nor the methods' agreement should be read as a forecast of whether or where a film grows. Each surface is one small, ideal patch, which is taken to stay as it is. A rate is that of the most reactive site that was found, however scarce, so a face with few such sites can seem as reactive as one with many. Steps, grain boundaries, dirt, later reactions, the precursor's decomposition in the gas and the growth of nuclei are left out, so a ratio of first steps' rates isn't a film's selectivity. This method's transition states missed our check against measurements: r²SCAN+rVV10 put 18 of 19, mostly of small molecules on silicon and metals, lower against the gas than experiments do, and was off by 0.38 eV on average (76% of their mean size, or 3.7 decades in a rate at 250 °C), and rev-vdW-DF2 by 0.30 eV (59%). A second check judged r²SCAN+rVV10's mean errors by pass marks that we fixed beforehand. Its measurements are mostly of small molecules, and its desorptions mostly of weakly bound ones, near 200 K. The 55 free-energy barriers to desorption from metals were 22% off, mostly too high, which passes, but is no better than guessing one value for all (rev-vdW-DF2 was 30% off, mostly too low, and misses). Without Au and Ag r²SCAN+rVV10's error is 32%, which would miss. The 31 on bare oxides and graphite were 18% off, which passes (rev-vdW-DF2 was 29% off, and misses). The 20 prefactors of desorption were 1.5 decades off, mostly too high, which only just passes, but is no better than guessing one value for all. The 16 free-energy barriers to a first reaction on metals were 26% off, mostly too low, which misses (rev-vdW-DF2 was 26% off, mostly too low, and misses). The 14 free-energy barriers to a layer's decomposition on metals were 51% off, mostly too high, which misses, and is no better than guessing one value for all (rev-vdW-DF2 was 50% off, and misses). The worst was four times too high, in a perfect layer that left its fragments no free site, and 3 more layers gave no value. The 10 chances that a precursor reacts at a collision were 4.2 decades off, too high in 8, which misses, and is no better than guessing one value for all (rev-vdW-DF2 was 4.0 decades off, too high in 8, and misses). About half of those references are our estimates from the dose that saturates a face, whereas the calculation is for its best site. The 12 chances that H₂ or CH₄ reacts at a collision with a metal were 1.6 decades off, too high in 12, which passes (rev-vdW-DF2 was 1.0 decades off, too high in 10, and passes). The 43 full layers' densities were 27% off, which misses. On metals the outcome was right for 42 of 43 molecules that react on heating, and 18 of 27 that leave whole, which misses. Another 5 of its slowest cases hadn't ended. No rate was checked for a precursor of Mo, Ru or Hf, on a native oxide, or for any precursor on a layer. The Al₂O₃ slab isn't in its lowest form. The values here count from the slab as it was prepared, unless they say otherwise.", "definitions": "Energies are electronic ones, in eV, with no zero-point term. A binding energy, a top and a reaction energy count from the surface and the molecule apart, and are negative where they lie lower. A reaction's top is its highest saddle, or what stands in for one, and its products may lie higher still. Its barrier is that top above the whole molecule's bound state, as it's given. No barrier was searched between that state and the gas or a path's start, so the desorption barrier is taken as the binding's size. A reaction's values are those of the site where its path was followed, and its product may lie lower at another. A table of the fastest reaction's rates takes each method's own fastest at each temperature. But on a layer each reaction's way in from the gas was followed too, and gives the top where it's the harder step. A layer's loss counts from the intact layer, with any co-reactant apart. It's that of one of the better-held molecules, so a weaker one may go sooner, and the last ones later. A method that has no value for it is given r²SCAN+rVV10's in the fates. Those and the uptakes are a freshly dosed layer's, before any co-reactant. A star marks what is bound to the surface, and ·H a molecule or ligand that has taken up a hydrogen.", "rates": {"about": "Rates are by transition-state theory, from each named method's energies on r²SCAN+rVV10's structures, with a value for each temperature. The spread is the range of the methods' logarithms. rev-vdW-DF2 and optB88-vdW are close kin, so their agreement shows little. Gases are ideal, with their translation, rigid rotation, symmetry number and spin. Calculated vibrations are r²SCAN+rVV10's harmonic ones, of the whole molecule and of the surface's light atoms that it engages. A small imaginary one counts as real, and any under 50 cm⁻¹ is raised to that. Estimated vibrations come from a rule of ours, which turns a gas's rigid motions into soft vibrations and is fitted to calculated ones, so their prefactors are only typical ones. On 919 calculated states, most of them outside that fit, it misses the free energy's thermal part by 12% on average (about 13-fold in a rate at 280 °C), and by far more with bulky ligands, so it's shifted to match a like calculated state where there is one. For a bulky precursor that is bonded or reacting on an insulator's layer, that shift instead comes from fits of ours to how tightly its structure is held, made on about 4,000 calculated states. With each face left out in turn, they miss those states' thermal part by 5% on average (about threefold in a rate at 250 °C). They're less sure in the most crowded states, and at a top that is no saddle. On a conductor's layer the same fits are used, and are less sure, since they were made on insulators. They're corrected there by half of their mean miss on the clean face, for that precursor or else for others. Every site is taken to cover 0.2 nm², to match the calculated one, to ignore its neighbours and to trap each molecule that strikes it while it's empty. Desorption follows from that by detailed balance. “At once” marks a constant over kT/h, about 10¹³ s⁻¹, where this theory fails and no spread is given. A reaction's rate is how fast an unreacted site is converted for good, if that were its only reaction. A product can fall back until its by-product leaves, or until a further step uses it up, which is assumed to take a second. Only the time that a site spends unreacted is counted, so a rate can exceed that step's. A layer's group that leaves as a molecule counts as lost only once it's in the gas. An H atom that splits off an arriving molecule on a metal is assumed not to return. The rate includes the wait for a molecule, so it can't exceed the collisions, and methods that all reach that limit may still differ on the barrier. Tunnelling, other conformers and a weakly bound molecule's free gliding are left out, so the spread isn't the whole error. These are single steps on an ideal face, and not rates of growth.", "celsius": [150, 250, 350], "pressures_Pa": {"precursor": 10, "inhibitor": 100, "co-reactant": 100}}, "surfaces": {"W(110)": {"is": "bare W(110)", "work_function_eV": {"r²SCAN+rVV10": 4.99}}, "Al₂O₃": {"is": "amorphous Al₂O₃ with 7.2 OH per nm²", "note": "This is one patch of 1.1 nm² of one glass, whose sites differ from each other and from other patches'.", "slab's_band_edges_from_the_vacuum_eV": {"r²SCAN+rVV10": {"highest_filled": -6.72, "lowest_empty": -2.14}, "HSE06-D3(BJ)": {"highest_filled": -7.6, "lowest_empty": -1.92}}}}, "precursor_on_the_clean_surfaces": {"W(110)": {"whole_molecule": {"held_by": "3 bonds between its Hf and the face's W and 3 bonds between its N and the face's W", "shortest_distances_Å": {"its Hf to the face's W": 2.97, "its N to the face's W": 2.3}, "its_most_stretched_bond": "Hf–N, by 7%", "bader_charge_of_the_bound_molecule_e": -0.37, "binding_energy_eV": {"r²SCAN+rVV10": -4.02, "rev-vdW-DF2": -3.41, "optB88-vdW": -3.36, "spread": "0.66 eV (16%)"}, "vibrations": "calculated", "desorption": {"log10_prefactor_per_second_at_250_C": 23.8, "log10_rate_constant_per_second": {"r²SCAN+rVV10": [-23.7, -14.6, -8.5], "rev-vdW-DF2": [-16.6, -8.8, -3.6], "optB88-vdW": [-15.9, -8.3, -3.2], "spread": [7.8, 6.3, 5.3]}}}, "fastest_reaction_by_r²SCAN+rVV10_at_250_C": {"equation": "Hf(NMe₂)₄ → C₈H₂₃HfN₄* + H*, by C–H scission", "sort": "scission of one of its C–H bonds", "lengths_at_its_top_Å": {"C–H, parting": 1.48}, "bader_charge_of_the_gas's_atoms_at_its_end_e": -1.24, "reaction_energy_eV": {"r²SCAN+rVV10": -4.89, "rev-vdW-DF2": -4.13, "optB88-vdW": -3.96, "spread": "0.93 eV (19%)"}, "vibrations": "calculated", "log10_prefactor_per_second_at_250_C": 13.2}, "other_reactions": [{"equation": "Hf(NMe₂)₄ → Hf(NMe₂)₃* + NMe₂*", "doubts": ["Some of these results are doubtful; see the notes after them."], "r²SCAN+rVV10": {"reaction_energy_eV": -4.24}, "notes_on_the_results": {"doubts": ["At 250 °C its product mostly falls back.", "One of its bonds parts where no saddle was located, so its saddle is that of another stage."]}}]}, "Al₂O₃": "It isn't given here."}, "inhibitor_on_the_clean_surfaces": {"W(110)": {"whole_molecule": {"held_by": "1 bond between its O and the face's W", "shortest_distances_Å": {"its O to the face's W": 2.19}, "bader_charge_of_the_bound_molecule_e": 0.0, "binding_energy_eV": {"r²SCAN+rVV10": -1.14, "rev-vdW-DF2": -0.96, "optB88-vdW": -1.0, "spread": "0.18 eV (16%)"}, "vibrations": "calculated", "desorption": {"log10_prefactor_per_second_at_250_C": 16.3, "log10_rate_constant_per_second": {"r²SCAN+rVV10": [4.0, 6.3, 7.9], "rev-vdW-DF2": [6.1, 8.0, 9.4], "optB88-vdW": [5.6, 7.7, 9.1], "spread": [2.1, 1.7, 1.5]}}}, "fastest_reaction_by_r²SCAN+rVV10_at_250_C": {"equation": "EtOH → OEt* + H*, by O–H scission", "sort": "scission of its O–H bond", "lengths_at_its_top_Å": {"O–H, parting": 1.18}, "bader_charge_of_the_gas's_atoms_at_its_end_e": -1.14, "reaction_energy_eV": {"r²SCAN+rVV10": -2.78, "rev-vdW-DF2": -2.43, "optB88-vdW": -2.44, "spread": "0.35 eV (13%)"}, "vibrations": "calculated", "log10_prefactor_per_second_at_250_C": 12.6}, "other_reactions": [{"equation": "EtOH → C₂H₅O* + H*, by C–H scission", "doubts": ["Some of these results are doubtful; see the notes after them."], "r²SCAN+rVV10": {"reaction_energy_eV": -1.9}, "notes_on_the_results": {"doubts": ["Its reaction energy is that of a lower form of the product, to which no way was calculated."]}}]}, "Al₂O₃": {"cell": "1.11 nm², 111 atoms before the gas, 1×1 k-points and 540 eV", "whole_molecule": {"held_by": "1 bond between its O and the face's Al", "shortest_distances_Å": {"its O to the face's Al": 1.98}, "bader_charge_of_the_bound_molecule_e": 0.0, "binding_energy_eV": {"r²SCAN+rVV10": -1.18, "rev-vdW-DF2": -1.04, "optB88-vdW": -1.17, "HSE06-D3(BJ)": -1.09, "ωB97M-V": -1.19, "spread": "0.15 eV (13%)"}, "vibrations": "calculated", "desorption": {"log10_prefactor_per_second_at_250_C": 17.2, "log10_rate_constant_per_second": {"r²SCAN+rVV10": [4.7, 7.1, 8.7], "rev-vdW-DF2": [6.4, 8.5, 9.9], "optB88-vdW": [4.7, 7.2, 8.8], "HSE06-D3(BJ)": [5.7, 7.9, 9.4], "ωB97M-V": [4.5, 6.9, 8.6], "spread": [1.9, 1.6, 1.3]}}}, "fastest_reaction_by_r²SCAN+rVV10_at_250_C": {"equation": "OH* + EtOH → OEt* + H₂O", "sort": "condensation of its O–H with the face's O–H group", "lengths_at_its_top_Å": {"O–H, parting": 1.15, "H–O, forming": 1.29, "Al–O, forming": 1.87}, "desorption_barrier_of_the_by_product_eV": {"r²SCAN+rVV10": 0.51, "rev-vdW-DF2": 0.41, "optB88-vdW": 0.46, "HSE06-D3(BJ)": 0.42, "ωB97M-V": 0.49, "spread": "0.10 eV (20%)"}, "vibrations": "calculated", "log10_prefactor_per_second_at_250_C": 12.7}, "other_reactions": [{"equation": "EtOH → OEt* + H*, by O–H scission", "doubts": ["Some of these results are doubtful; see the notes after them."], "r²SCAN+rVV10": {"reaction_energy_eV": -0.61}, "notes_on_the_results": {"doubts": ["At 250 °C its product mostly falls back.", "Its product is only a shoulder just past the saddle, and no settled form of it was found."]}}]}}, "inhibitor_layers": {"W(110)": {"form": "a layer of C₂H₅O from EtOH, held by O–W bonds (EtOH → C₂H₅O* + ½ H₂)", "molecules_in_the_cell": 10, "molecules_per_nm2": 6.7, "height_Å": 4.8, "bonds_to_the_face": {"O–W": {"for_each_molecule": 2.0, "mean_Å": 2.15}}, "share_of_the_face_hidden_from_above": 0.98, "widest_opening_from_above_Å": 0.6, "widest_opening_with_one_missing_Å": 1.3, "energy_of_adding_the_first_eV": {"r²SCAN+rVV10": -1.84, "rev-vdW-DF2": -1.68, "optB88-vdW": -1.75, "spread": "0.16 eV (9%)"}, "loss_by_heat": {"equation": "C₂H₅O* → C₂H₅* + O*", "doubts": ["Some of these results are doubtful; see the notes after them."], "reaction_energy_eV": {"r²SCAN+rVV10": -1.39, "rev-vdW-DF2": -1.13, "optB88-vdW": -1.13, "spread": "0.26 eV (19%)"}, "vibrations": "calculated and estimated", "log10_rate_of_crossing_its_top_per_molecule_per_second": {"r²SCAN+rVV10": [4.7, 6.3, 7.5], "rev-vdW-DF2": [4.4, 6.1, 7.3], "optB88-vdW": [4.2, 6.0, 7.2], "spread": [0.5, 0.3, 0.3]}, "notes_on_the_results": {"doubts": ["In C₂H₅O* → C₂H₅* + O* nothing was followed to the gas. Its products lie where the path ended, which may be far above their lowest places. So the molecule may decompose nearly as fast as it crosses that top.", "A path with a saddle 0.19 eV lower was passed over, for its poorer product or its other stages.", "The layer is crowded, in that its weakest molecule gains 1.1 eV less than a lone one in r²SCAN+rVV10. Any one molecule's loss can relieve that, so a fast loss may only thin the layer."]}}, "loss_by_H₂O": {"equation": "C₂H₅O* + H₂O → EtOH + OH*", "doubts": ["Some of these results are doubtful; see the notes after them."], "reaction_energy_with_the_by_product_in_the_gas_eV": {"r²SCAN+rVV10": -0.55, "rev-vdW-DF2": -0.47, "optB88-vdW": -0.39, "spread": "0.16 eV (29%)"}, "vibrations": "calculated", "log10_rate_per_molecule_per_second": {"r²SCAN+rVV10": [5.8, 5.6, 5.3], "rev-vdW-DF2": [5.2, 4.6, 4.0], "optB88-vdW": [5.4, 4.7, 4.2], "spread": [0.6, 1.0, 1.3]}, "notes_on_the_results": {"doubts": ["This is of H₂O's binding. The face has rearranged under the bound molecule, in that 1 of its W–O bonds parted. The binding includes that, and no barrier to it was searched for.", "The layer is crowded, in that its weakest molecule gains 1.1 eV less than a lone one in r²SCAN+rVV10. Any one molecule's loss can relieve that, so a fast loss may only thin the layer."]}}}, "Al₂O₃": {"form": "a layer of C₂H₅O from EtOH, held by O–Al bonds, in place of some of the face's OH (EtOH + OH* → C₂H₅O* + H₂O)", "molecules_in_the_cell": 6, "molecules_per_nm2": 5.4, "bonds_to_the_face": {"O–Al": {"for_each_molecule": 1.5, "mean_Å": 1.82}}, "hydrogen_bonds": {"the face's O–H to its O": {"for_each_molecule": 0.3, "mean_Å": 2.09}}, "share_of_the_face_hidden_from_above": 0.85, "widest_opening_from_above_Å": 1.3, "widest_opening_with_one_missing_Å": 3.6, "face's_protons_left_in_the_cell": {"O–H": 2}, "energy_of_adding_the_first_eV": {"r²SCAN+rVV10": -0.21, "rev-vdW-DF2": -0.22, "optB88-vdW": -0.29, "HSE06-D3(BJ)": -0.25, "ωB97M-V": -0.25, "spread": "0.08 eV (38%)"}, "loss_by_heat": {"equation": "C₂H₅O* + H* → EtOH", "doubts": ["Some of these results are doubtful; see the notes after them."], "reaction_energy_with_the_by_product_in_the_gas_eV": {"r²SCAN+rVV10": 0.92, "rev-vdW-DF2": 0.75, "optB88-vdW": 0.88, "HSE06-D3(BJ)": 0.94, "ωB97M-V": 0.9, "spread": "0.19 eV (21%)"}, "vibrations": "calculated", "log10_rate_per_molecule_per_second": {"r²SCAN+rVV10": [7.3, 9.1, 10.3], "rev-vdW-DF2": [9.2, 10.6, 11.3], "optB88-vdW": [7.6, 9.3, 10.5], "HSE06-D3(BJ)": [7.1, 9.0, 10.2], "ωB97M-V": [7.3, 9.1, 10.1], "spread": [2.1, 1.6, 1.2]}, "notes_on_the_results": {"doubts": ["The step C₂H₅O* + H* → EtOH uses up a cell's 2 remaining acidic H, so by itself it can take at most 2 of its 6 molecules, and only thins the layer.", "The layer is crowded, in that its weakest molecule gains 0.3 eV less than a lone one in r²SCAN+rVV10. Any one molecule's loss can relieve that, so a fast loss may only thin the layer."]}}, "loss_by_H₂O": {"equation": "C₂H₅O* + H₂O → EtOH + OH*", "doubts": ["Some of these results are doubtful; see the notes after them."], "reaction_energy_with_the_by_product_in_the_gas_eV": {"r²SCAN+rVV10": 0.17, "rev-vdW-DF2": 0.16, "optB88-vdW": 0.25, "HSE06-D3(BJ)": 0.19, "ωB97M-V": 0.21, "spread": "0.09 eV (53%)"}, "vibrations": "calculated", "log10_rate_per_molecule_per_second": {"r²SCAN+rVV10": [2.3, 2.2, 2.1], "rev-vdW-DF2": [1.0, 1.1, 1.2], "optB88-vdW": [1.4, 1.4, 1.5], "HSE06-D3(BJ)": [0.4, 0.7, 0.9], "ωB97M-V": [0.8, 1.0, 1.1], "spread": [1.9, 1.5, 1.2]}, "notes_on_the_results": {"doubts": ["The layer is crowded, in that its weakest molecule gains 0.3 eV less than a lone one in r²SCAN+rVV10. Any one molecule's loss can relieve that, so a fast loss may only thin the layer."]}}}}, "precursor_on_a_full_layer": {"W(110)": {"note": "These take the layer as given, though r²SCAN+rVV10 doesn't show it to stay at 150 or 250 or 350 °C.", "cell": "1.48 nm², with 164 atoms in the slab and its layer, 2×2 k-points and a cutoff of 540 eV", "whole_molecule": {"held_by": "no bond or hydrogen bond, going by distances", "shortest_distances_Å": {"its Hf to an inhibitor's H": 3.27}, "height_of_its_Hf_above_the_undisturbed_layer's_highest_heavy_atom_Å": 3.2, "bader_charge_of_the_bound_molecule_e": 0.02, "binding_energy_eV": {"r²SCAN+rVV10": -0.73, "rev-vdW-DF2": -0.61, "optB88-vdW": -0.92, "spread": "0.31 eV (42%)"}, "vibrations": "estimated", "desorption": {"log10_rate_constant_per_second": {"r²SCAN+rVV10": [11.7, "at once", "at once"], "rev-vdW-DF2": ["at once", "at once", "at once"], "optB88-vdW": [9.4, 11.3, 12.5]}}}, "fastest_reaction_by_r²SCAN+rVV10_at_250_C": {"equation": "Hf(NMe₂)₄ → C₈H₂₃HfN₄* + H*, by C–H scission", "doubts": ["Some of these results are doubtful; see the notes after them."], "sort": "scission of one of its C–H bonds", "lengths_at_its_top_Å": {"C–H, parting": 1.79}, "reaction_energy_eV": {"r²SCAN+rVV10": 0.33, "rev-vdW-DF2": 0.55, "optB88-vdW": 0.28, "spread": "0.27 eV (82%)"}, "vibrations": "estimated", "log10_prefactor_per_second_at_250_C": 10.1, "notes_on_the_results": {"doubts": ["Its saddle wasn't followed down to the reactants and the products.", "Its product has a HfC₈H₂₃N₄ with no bond to the face or the layer. Whether that would stay wasn't calculated.", "The search moved inhibitors by up to 1.5 Å across the face, and the energies include that. No barrier to those moves was calculated, so the layer may block more than this shows."]}}, "other_reactions": [{"equation": "Hf(NMe₂)₄ → Hf(NMe₂)₃* + NMe₂*", "doubts": ["Its way in between the inhibitors wasn't followed all the way from the gas, and may have a higher point.", "Some of these results are doubtful; see the notes after them."], "r²SCAN+rVV10": {"reaction_energy_eV": 2.04}, "notes_on_the_results": {"doubts": ["Its product has a HfC₆H₁₈N₃ with no bond to the face or the layer. Whether that would stay wasn't calculated.", "The search moved inhibitors by up to 2.9 Å across the face, and the energies include that. No barrier to those moves was calculated, so the layer may block more than this shows."]}}, {"equation": "[C₂H₅O]* + Hf(NMe₂)₄ → NMe₂* + [C₂H₅O]Hf(NMe₂)₃, where the inhibitor's group is in square brackets", "doubts": ["Some of these results are doubtful; see the notes after them."], "r²SCAN+rVV10": {"reaction_energy_with_the_by_product_in_the_gas_eV": -0.06}, "notes_on_the_results": {"doubts": ["Its saddle wasn't followed down to the reactants and the products.", "The surface without what leaves was built afresh from the undisturbed layer, which gave a lower form than the search's own. No path to that form was searched."]}}]}, "Al₂O₃": {"note": "These take the layer as given, though r²SCAN+rVV10 doesn't show it to stay at 150 or 250 or 350 °C.", "cell": "1.11 nm², with 147 atoms in the slab and its layer, 1×1 k-points and a cutoff of 540 eV", "whole_molecule": {"held_by": "no bond or hydrogen bond, going by distances", "shortest_distances_Å": {"its H to an inhibitor's O": 2.42}, "height_of_its_Hf_above_the_undisturbed_layer's_highest_heavy_atom_Å": 1.9, "bader_charge_of_the_bound_molecule_e": 0.02, "binding_energy_eV": {"r²SCAN+rVV10": -0.82, "rev-vdW-DF2": -0.68, "optB88-vdW": -1.06, "HSE06-D3(BJ)": -0.8, "ωB97M-V": -0.93, "spread": "0.38 eV (46%)"}, "vibrations": "estimated", "desorption": {"log10_prefactor_per_second_at_250_C": 19.1, "log10_rate_constant_per_second": {"r²SCAN+rVV10": [10.7, 12.3, "at once"], "rev-vdW-DF2": [12.3, "at once", "at once"], "optB88-vdW": [7.8, 9.9, 11.4], "HSE06-D3(BJ)": [10.9, 12.5, "at once"], "ωB97M-V": [9.3, 11.2, 12.5], "spread": [4.5, null, null]}}}}}, "precursor_on_a_layer_with_one_molecule_missing": {"W(110)": {"note": "These take the layer as given, though r²SCAN+rVV10 doesn't show it to stay at 150 or 250 or 350 °C.", "cell": "1.48 nm², with 156 atoms in the slab and its layer, 2×2 k-points and a cutoff of 540 eV", "whole_molecule": {"held_by": "no bond or hydrogen bond, going by distances", "shortest_distances_Å": {"its N to an inhibitor's H": 2.54}, "height_of_its_Hf_above_the_undisturbed_layer's_highest_heavy_atom_Å": 3.5, "bader_charge_of_the_bound_molecule_e": 0.02, "binding_energy_eV": {"r²SCAN+rVV10": -0.71, "rev-vdW-DF2": -0.57, "optB88-vdW": -0.84, "spread": "0.27 eV (38%)"}, "vibrations": "estimated", "desorption": {"log10_rate_constant_per_second": {"r²SCAN+rVV10": [11.9, "at once", "at once"], "rev-vdW-DF2": ["at once", "at once", "at once"], "optB88-vdW": [10.4, 12.1, "at once"]}}}, "fastest_reaction_by_r²SCAN+rVV10_at_250_C": {"equation": "Hf(NMe₂)₄ → C₈H₂₃HfN₄* + H*, by C–H scission", "doubts": ["Some of these results are doubtful; see the notes after them."], "sort": "scission of one of its C–H bonds", "lengths_at_its_top_Å": {"C–H, parting": 1.89}, "reaction_energy_eV": {"r²SCAN+rVV10": 0.48, "rev-vdW-DF2": 0.84, "optB88-vdW": 0.58, "spread": "0.36 eV (75%)"}, "vibrations": "estimated", "log10_prefactor_per_second_at_250_C": 10.7, "notes_on_the_results": {"doubts": ["By r²SCAN+rVV10 at 250 °C its H could return within a second, so its rate holds only if that H is carried off.", "The search met a form of the layer that lies 0.21 eV below the one that it was given, and its energies count from that."]}}, "notes_on_the_results": {"doubts": ["The search met a form of the layer that lies 0.21 eV below the one that it was given, and its energies count from that."]}}, "Al₂O₃": {"note": "These take the layer as given, though r²SCAN+rVV10 doesn't show it to stay at 150 or 250 or 350 °C.", "cell": "1.11 nm², with 141 atoms in the slab and its layer, 1×1 k-points and a cutoff of 540 eV", "whole_molecule": {"held_by": "no bond or hydrogen bond, going by distances", "shortest_distances_Å": {"its H to the face's Al": 2.67}, "height_of_its_Hf_above_the_undisturbed_layer's_highest_heavy_atom_Å": 1.7, "bader_charge_of_the_bound_molecule_e": 0.03, "binding_energy_eV": {"r²SCAN+rVV10": -0.87, "rev-vdW-DF2": -0.77, "optB88-vdW": -1.19, "HSE06-D3(BJ)": -0.94, "ωB97M-V": -0.99, "spread": "0.42 eV (48%)"}, "vibrations": "estimated", "desorption": {"log10_prefactor_per_second_at_250_C": 19.1, "log10_rate_constant_per_second": {"r²SCAN+rVV10": [10.0, 11.8, 12.9], "rev-vdW-DF2": [11.3, 12.8, "at once"], "optB88-vdW": [6.2, 8.7, 10.4], "HSE06-D3(BJ)": [9.2, 11.1, 12.4], "ωB97M-V": [8.6, 10.6, 12.0], "spread": [5.1, 4.1, null]}}}}}, "comparison": {"about": "These are calculated steps on ideal slabs, and no forecast of whether or where a film grows, even where the methods agree. A rule that we built on such steps called 22 of 50 published cases of selective deposition rightly (44%), where always saying “no selectivity” gets 25. What follows comes from the same states as the rates above. The precursor's uptake is how often an empty site gains it for at least a second. Where the bound molecule stays that long, every collision is assumed to count, less any that a calculated saddle before that state turns back. Otherwise it's the collisions times the chance of its likeliest reaction that leaves its central atom there. It has a range where a product can fall back or carry that atom off, or where the whole molecule, if it ignored its neighbours, would fill most sites but leaves within a second, as the further step that uses that state up takes a second or no time. Where r²SCAN+rVV10 has a by-product leave within that second, its calculated exit is the further step, and gives no range. By our own criterion the inhibitor stays where a lone molecule takes the layer's form within 100 s at 100 Pa, and then can't return to the gas within a second. A form that loses an H to a metal, or an acidic one to a bare metallic nitride's N or a metal's adsorbed O (whose hop to the metal is assumed), stays instead unless it's over 0.2 eV uphill in free energy, with that H adsorbed or gone as H₂ at 0.1 Pa, and always where we lack the H's energy. The layer is then taken to be complete, unless heat removes one of its molecules, or takes one over the top of a scission on a metal (other than a β hydrogen's), within a second, which may only thin it, and the precursor then has no rate. Nor has it where a form that wouldn't last crosses such a top, or loses one of two fragments other than H, sooner than it returns to the gas. Otherwise, where no form stays the surface is taken to be clean, though a few molecules may still break there, and where only another form does, whose layer wasn't calculated, the precursor has no rate. A layer is full by our own cut-off on what a further molecule gains, and a missing molecule's site is as it was before the inhibitor came. Further bonds, cross-links and reactions of a molecule's leftover ligands are left out, and only a few sorts of loss were searched. A form that has given off a by-product is assumed not to return, though on a hydroxylated oxide it might, by taking a neighbouring OH's proton.", "the_inhibitor's_fate": {"W(110)": {"r²SCAN+rVV10": ["thins or decomposes", "thins or decomposes", "thins or decomposes"], "rev-vdW-DF2": ["thins or decomposes", "thins or decomposes", "thins or decomposes"], "optB88-vdW": ["thins or decomposes", "thins or decomposes", "thins or decomposes"]}, "Al₂O₃": {"r²SCAN+rVV10": ["is thinned by heat", "is thinned by heat", "is thinned by heat"], "rev-vdW-DF2": ["is thinned by heat", "is thinned by heat", "is thinned by heat"], "optB88-vdW": ["is thinned by heat", "is thinned by heat", "is thinned by heat"], "HSE06-D3(BJ)": ["is thinned by heat", "is thinned by heat", "is thinned by heat"], "ωB97M-V": ["is thinned by heat", "is thinned by heat", "is thinned by heat"]}}, "at_250_C": {"the inhibitor": "By r²SCAN+rVV10, on W(110) the inhibitor thins or decomposes, and on Al₂O₃ it is thinned by heat. On W(110) heat breaks up a better-held molecule of the layer in very roughly 10^-6 s (C₂H₅O* → C₂H₅* + O*, -1.4 eV), though its fragments may rejoin. What that leaves can differ from the calculated gap. On W(110) H₂O removes a better-held molecule of the layer in about 10^-6 s (C₂H₅O* + H₂O → EtOH + OH*, -0.5 eV), which may only thin it, as it's crowded. What that leaves can differ from the calculated gap. On Al₂O₃ heat removes a better-held molecule of the layer in about 10^-9 s (C₂H₅O* + H* → EtOH, +0.9 eV), but that uses up the acidic H, and so only thins it. What that leaves can differ from the calculated gap. On Al₂O₃ H₂O removes a better-held molecule of the layer in about 10^-2 s (C₂H₅O* + H₂O → EtOH + OH*, +0.2 eV). What that leaves can differ from the calculated gap."}}}